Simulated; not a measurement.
{"formula": "Ag2NiTi2S6", "space_group": "P-31m", "property": "relaxed structure and formation energy", "method": {"name": "r²SCAN", "program": "dft", "known_error": "On compounds other than oxides and halides in our tests, it missed measured formation enthalpies by 0.06 eV per atom and volumes by 1.6% on average. Its competing phases and elements may have used any of our builds. Put on one zero, their energies agreed within 0.13 meV per atom in nine of ten, but about one magnetic run in fifty ended in another state."}, "notes": ["A learned potential took the relaxation's first steps, and DFT finished it. No distortion of lower symmetry was looked for, except any that an order of spins or orbitals brings, so the crystal may be unstable against one.", "The hull is built from a list of measured and predicted phases of these elements, in the same method. Most of those were relaxed by a learned potential and then loosely by DFT, which in a few left the potential's cell as it was.", "In our tests the cohesive energies of 22 transition metals missed by 0.4 eV per atom on average, and a compound carries its elements' errors in proportion.", "Our list of phases has no other structure of this formula, so none was compared.", "Its gap is called direct or indirect in the zone of the magnetic cell, which is twice as large as the crystal's primitive cell and folds its bands.", "r²SCAN's large moments can open a gap in a chalcogenide or pnictide of Fe, Co or Ni that is really a metal, as FeSe is, though a real gap may also be over twice as wide.", "r²SCAN can choose the wrong magnetic order, or give one to a crystal that really has none."], "structure": {"cell": {"a": 6.045, "c": 6.404}, "sites": [["Ag", "2c", "1/3", "2/3", 0], ["Ni", "1b", 0, 0, 0.5], ["Ti", "2d", "1/3", "2/3", 0.5], ["S", "6k", 0.329, 0, 0.2867]], "relaxed_in": "r²SCAN", "before_relaxation": {"source": "a calculated one from the Alexandria database", "space_group": "P-31m", "cell": {"a": 6.044, "c": 6.413}, "sites": [["Ag", "2c", "1/3", "2/3", 0], ["Ni", "1b", 0, 0, 0.5], ["Ti", "2d", "1/3", "2/3", 0.5], ["S", "6k", 0.3248, 0, 0.2872]]}}, "values": {"formation_energy_eV_per_atom": -0.91, "energy_above_hull_meV_per_atom": 36, "cohesive_energy_eV_per_atom": 4.32, "band_gap_eV": 0.67, "gap_is_direct": false, "least_direct_gap_eV": 0.76, "density_g_per_cm3": 4.61, "volume_Å3_per_atom": 18.42, "magnetic_order": "antiferromagnetic", "kind_of_order_is_decided_in_this_method": true, "net_moment_μB_per_formula_unit": 0.0, "dimensions_of_bonding": 3, "is_polar": false, "nearest_neighbours_Å": {"Ni–S": 2.41, "Ti–S": 2.45, "Ag–S": 2.74}, "neighbours": {"Ag": "6 S at 2.74 Å and 2 Ti at 3.20 Å [AgS₆ octahedron, angles 80 to 101°]", "Ni": "6 S at 2.41 Å [NiS₆ octahedron]", "Ti": "6 S at 2.45 Å and 2 Ag at 3.20 Å [TiS₆ octahedron]", "S": "1 Ni at 2.41 Å, 2 Ti at 2.45 Å and 2 Ag at 2.74 Å"}, "shortest_distances_of_other_pairs_Å": {"Ag–Ag": 3.49, "Ni–Ti": 3.49, "Ti–Ti": 3.49}, "lowest_mixture_of_other_formulas": [{"formula": "AgTi4S8", "space_group": "C2/m", "share_of_atoms": 0.591, "formation_energy_eV_per_atom": -1.387, "structure_is_by_analogy": true}, {"formula": "Ni3S4", "space_group": "Fd-3m", "share_of_atoms": 0.212, "formation_energy_eV_per_atom": -0.484, "structure_is_from": "the Materials Project"}, {"formula": "Ag2S", "space_group": "Cmcm", "share_of_atoms": 0.182, "formation_energy_eV_per_atom": -0.125, "structure_is_from": "the Materials Project"}, {"formula": "Ag", "share_of_atoms": 0.015}], "energy_above_that_mixture_meV_per_atom": 36}, "notes_on_the_results": {"notes": ["Through its 6 S, Ag shares faces with 2 Ti, edges with 3 Ag, and corners with 6 Ni and 6 Ti. Through its 6 S, Ni shares edges with 6 Ti, and corners with 12 Ag. Through its 6 S, Ti shares faces with 2 Ag, edges with 3 Ni and 3 Ti, and corners with 6 Ag.", "The formation energy is relative to fcc Ag, ferromagnetic fcc Ni, ω-Ti (lower in r²SCAN than its usual form) and orthorhombic S₈."]}, "run_times": {"relaxation_and_ground_state": ["The learned potential PET-OMat, first guess at the structure, which DFT may not use (11 atoms): 10 s on 4 vCPUs (AMD EPYC).", "r²SCAN single point, 7 runs (11 atoms): from 7 s (5×5×5 k-mesh, light settings) to 25 s (6×6×6 k-mesh, spin-polarised) on 4 vCPUs (AMD EPYC), summing to 1.7 min.", "r²SCAN single point, 4 runs (22 atoms, spin-polarised): from 10 s (75 k-points, light settings) to 18 s (96 k-points, light settings) on 16 vCPUs (AMD EPYC), summing to 60 s.", "r²SCAN relaxation (11 atoms, 5×5×5 k-mesh, spin-polarised, 6 steps): 11 s on 16 vCPUs (AMD EPYC).", "r²SCAN single point with band energies, 3 runs (22 atoms, 108 k-points, spin-polarised): from 15 s (bands at 9 k-points) to 28 s (bands at 54 k-points) on 16 vCPUs (AMD EPYC), summing to 59 s.", "Together these used 42 vCPU-minutes."]}}